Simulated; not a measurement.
{"formula": "Ta3W", "space_group": "Immm", "property": "surface energy and work function", "of": {"face": "(0 0 1)", "terminations": ["Ta, with Ta at 0.17 Å beneath it as cut", "TaW, with Ta at 2.23 Å beneath it as cut"]}, "method": {"name": "r²SCAN on a slab", "program": "dft", "known_error": "In our r²SCAN tests, work functions were 0.2 eV too low on average and up to 0.7 (37 faces of 16 crystals), and five elements' mean surface energies within 21% of measurement; compounds' are untested."}, "notes": ["The surface stress is rough: in our test on one face of a metal, it went from 0.8 to 1.9 N/m with the mesh and the thickness.", "The cut breaks 26.6 Ta–Ta (2.90 to 3.21 Å) and 26.6 Ta–W (2.76 to 3.33 Å) bonds per nm², for the two new faces together.", "The slab's two sides differ, so its energy and stress are their means, and any pair of numbers is in the order of the terminations.", "The slab is bare and stoichiometric. A learned potential (PET-OMat) chose its cut and starting positions, from which r²SCAN relaxed it, with its middle held. A reconstruction may have been missed, and no other thickness was tried.", "The values leave out spin–orbit coupling."], "structure": {"cell": {"a": 3.258, "b": 4.622, "c": 9.263}, "sites": [["Ta", "2a", 0, 0, 0], ["Ta", "4j", 0.5, 0, 0.2593], ["W", "2c", 0.5, 0.5, 0]], "relaxed_in": "r²SCAN", "starting_structure": "a calculated one from the Alexandria database", "slab": {"atoms": 12, "thickness_A": 13.9, "surface_cell": {"a": 3.26, "b": 4.62, "gamma": 90.0}}}, "values": {"mean_surface_energy_J_per_m2": 2.89, "work_function_eV": [4.87, 4.84], "mean_tensile_surface_stress_averaged_over_directions_N_per_m": 3.2, "outer_atoms_move_out_from_slab_middle_A": [{"Ta": -0.12}, {"Ta": -0.05, "W": -0.16}]}, "ground_state": {"method": "r²SCAN", "program": "dft", "energy_above_hull_meV_per_atom": 0, "magnetic_order": "none"}, "run_times": {"this_property": ["The learned potential PET-OMat, first guess at the structure, which DFT may not use (4 atoms): 6 s on 4 vCPUs (AMD EPYC).", "The learned potential PET-OMat, screening and relaxations of candidate slabs, 4 runs (at most 112 atoms): from 21 s (1 face) to 85 s (13 faces) on 16 vCPUs (AMD EPYC), summing to 2.6 min.", "r²SCAN relaxation in a fixed cell, 5 runs (cell with vacuum): from 19 s (12 atoms, 96 k-points, 4 steps) to 71 s (40 atoms, 35 k-points, 6 steps) on 16 vCPUs (AMD EPYC), summing to 3.9 min.", "r²SCAN single point, 4 runs: from 22 s (4 atoms, 3,168 k-points) to 95 s (12 atoms, 204 k-points, cell with vacuum) on 4 vCPUs (AMD EPYC), summing to 2.9 min.", "r²SCAN single point, 6 runs: from 23 s (8 atoms, 1,632 k-points) to 69 s (32 atoms, 102 k-points, cell with vacuum) on 16 vCPUs (AMD EPYC), summing to 4.9 min.", "Together these used 3.2 vCPU-hours.", "These runs were for 5 cuts of its faces together."]}}